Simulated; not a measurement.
{"formula": "Na2SrPuF8", "space_group": "I-4m2", "property": "relaxed structure and formation energy", "method": {"name": "r²SCAN", "program": "dft", "known_error": "On compounds of Pa to Cm in our tests, with or without rVV10, it missed over 50 measured formation enthalpies by 0.07 to 0.08 eV per atom and 147 volumes by 2.2% on average."}, "notes": ["A learned potential took the relaxation's first steps, and DFT finished it. No distortion of lower symmetry was looked for, except any that an order of spins or orbitals brings, so the crystal may be unstable against one.", "The values with spin–orbit coupling rest on a further run, with no atom moved and the spins started along c. All the others leave it out. With Pa to Cm we haven't tested the coupling's effect on the formation energy against measurement, and it can differ much between functionals and between programs.", "The hull is built from a list of measured and predicted phases of these elements, in the same method. Most of those were relaxed by a learned potential and then loosely by DFT, which in a few left the potential's cell as it was.", "In our tests the cohesive energies of Th to Cm missed by up to 1 eV per atom.", "The density takes Pu's mass number as 244.", "A label such as Na1 counts that element's sites, in the structure's order.", "The formation energy is relative to bcc Na, fcc Sr (ferromagnetic in r²SCAN, unlike the real metal; the moments lower that metal by about 8 meV per Sr atom), distorted δ-Pu (not its usual form, antiferromagnetic in r²SCAN, unlike the real metal) and F₂ molecules.", "Our list of phases has no other structure of this formula, so none was compared.", "A partly filled 5f shell has several states in r²SCAN, and a calculation can end in one that is up to 0.1 eV per atom above the lowest, with another gap and another ranking of the magnetic orders.", "The moments on plutonium are the spins alone, without the orbital moment, which opposes the spin and is usually as large or larger. The real moments on plutonium, and their order, may be quite different, or they may vanish.", "Plutonium has no stable isotope, so this crystal is radioactive.", "r²SCAN can choose the wrong magnetic order, or give one to a crystal that really has none."], "caution": "Some of these results are doubtful; see the notes after them.", "structure": {"cell": {"a": 5.524, "c": 11.214}, "sites": [["Na", "2a", 0, 0, 0], ["Na", "2c", 0, 0.5, 0.25], ["Sr", "2b", 0, 0, 0.5], ["Pu", "2d", 0, 0.5, 0.75], ["F", "16j", 0.2342, 0.2625, 0.868]], "relaxed_in": "r²SCAN", "before_relaxation": {"source": "a calculated one from the Alexandria database", "space_group": "I-4m2", "cell": {"a": 5.614, "c": 11.294}, "sites": [["Na", "2a", 0, 0, 0], ["Na", "2c", 0, 0.5, 0.25], ["Sr", "2b", 0, 0, 0.5], ["Pu", "2d", 0, 0.5, 0.75], ["F", "16j", 0.2334, 0.265, 0.8675]]}}, "values": {"formation_energy_eV_per_atom": -3.725, "energy_above_hull_meV_per_atom": 1, "cohesive_energy_eV_per_atom": 4.91, "band_gap_eV": 1.79, "gap_is_direct": false, "least_direct_gap_eV": 1.81, "density_g_per_cm3": 5.14, "volume_Å3_per_atom": 14.26, "magnetic_order": "ferromagnetic", "kind_of_order_is_decided_in_this_method": false, "net_moment_μB_per_formula_unit": 4.0, "formation_energy_with_spin_orbit_eV_per_atom": -3.737, "band_gap_with_spin_orbit_eV": 1.71, "dimensions_of_bonding": 3, "is_polar": false, "nearest_neighbours_Å": {"Pu–F": 2.27, "Na–F": 2.44, "Sr–F": 2.46}, "neighbours": {"Na1": "8 F at 2.44 Å [NaF₈ cube]", "Na2": "8 F at 2.45 Å [NaF₈ cube]", "Sr": "8 F at 2.46 Å [SrF₈ cube]", "Pu": "8 F at 2.27 Å [PuF₈ cube]", "F": "1 Pu at 2.27 Å, 2 Na at 2.44 and 2.45 Å and 1 Sr at 2.46 Å"}, "shortest_distances_of_other_pairs_Å": {"Na–Sr": 3.91, "Na–Pu": 3.91, "Na–Na": 3.94, "Sr–Pu": 3.94}, "lowest_mixture_of_other_formulas": [{"formula": "Na2PuF6", "space_group": "P-3", "share_of_atoms": 0.75, "formation_energy_eV_per_atom": -3.555, "structure_is_by_analogy": true}, {"formula": "SrF2", "space_group": "Fm-3m", "share_of_atoms": 0.25, "formation_energy_eV_per_atom": -4.24, "structure_is_from": "the Materials Project"}], "energy_above_that_mixture_meV_per_atom": 1}, "notes_on_the_results": {"notes": ["Through its 8 F, each Na shares edges with 4 Na, 4 Sr and 4 Pu. Through its 8 F, Sr shares edges with 8 Na and 4 Pu. Through its 8 F, Pu shares edges with 8 Na and 4 Sr.", "The magnetic order is undecided, since the lowest states are too close to rank with confidence.", "A distortion to a lower symmetry shifts atoms by up to 0.03 Å, which is averaged out in the structure that is given.", "The band gap is indirect, from the zone-boundary point k = (0.5, 0.5, 0) to the zone-boundary point k = (0.5, 0, 0.5). Both edges of the gap belong to the majority spin. The least direct gap within one spin lies at a point near k = (0.4, 0.13, 0). r²SCAN puts the filled 5f levels of plutonium too high and the empty ones too low, so the real gap may be much wider than r²SCAN's, as it was by 1.5 to 2 eV in our tests of three dioxides. Here k is in the reciprocal axes of the conventional cell."]}, "run_times": {"relaxation_and_ground_state": ["The learned potential PET-OMat, first guess at the structure, which DFT may not use (12 atoms): 10 s on 4 vCPUs (AMD EPYC).", "r²SCAN single point, 8 runs (spin-polarised): from 15 s (12 atoms, 32 k-points, light settings) to 3.0 min (12 atoms, 245 k-points) on 4 vCPUs (Intel Xeon), summing to 8.2 min.", "r²SCAN single point, 3 runs (24 atoms, spin-polarised): from 13 s (32 k-points, light settings) to 2.4 min (128 k-points) on 16 vCPUs, summing to 3.0 min.", "r²SCAN relaxation (12 atoms, 75 k-points, spin-polarised, 6 steps): 86 s on 4 vCPUs (Intel Xeon).", "r²SCAN relaxation (24 atoms, 36 k-points, spin-polarised, 7 steps): 1.7 min on 16 vCPUs (Intel Xeon).", "r²SCAN single point with band energies, 3 runs (12 atoms, 245 k-points, spin-polarised): from 24 s (bands at 17 k-points) to 68 s (bands at 64 k-points) on 16 vCPUs, summing to 2.2 min.", "r²SCAN single point with band energies (12 atoms, 32 k-points, bands at 13 k-points, spin-polarised): 66 s on 4 vCPUs (Intel Xeon).", "r²SCAN+SOC single point with band energies (12 atoms, 32 k-points, bands at 13 k-points): 36 s on 16 vCPUs (AMD EPYC).", "Together these used 2.7 vCPU-hours."]}}